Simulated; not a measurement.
{"formula": "Ni3Cu4Ge2", "space_group": "P-62m", "property": "orbital make-up of the electronic states", "method": {"name": "r²SCAN, with Löwdin's projections of the states", "program": "our DFT code", "known_error": "In our tests on 61 crystals, our DFT code and VASP agreed within 0.05 eV on a centre and 1 point on a share nine times in ten, but another choice of orbitals often changes a share by 10 to 60% of itself, and typically moves a centre by 0.1 eV, or by 0.3 for an early metal's d and 0.7 for a metal's p."}, "notes": ["Our DFT code projects the states on free atoms' orbitals, made orthogonal by Löwdin's method, and our own script averages over energy, so counts and shares are approximate.", "A shell's centre is the mean energy of the middle 80% of its filled states, over all its element's atoms, and its marks are the means around their 10% and 90% points. Its count includes its share of the bonds, so a formally empty shell has one too.", "Energies are from the Fermi level, and states are counted down to −12 eV, or −17 for Ge 4s and Ge 4p. A shell may have gaps between its marks, so its centre is a mean and needn't be a level. Weight in a distant band can pull a mark far out, and the centre too.", "Densities of states are of both spins, and are converged to about 5%, except beside narrow peaks and in dips. Those at the Fermi level are averaged over about 0.1 eV, so beside a steep edge they take in its tail.", "The rest of the states lies in shells that aren't named, such as most elements' outer s, or in no orbital, as between the atoms. Most metals' empty p shells aren't projected on, so their neighbours' counts and shares take in part of that weight."], "structure": {"cell": {"a": 6.794, "c": 2.644}, "sites": [["Ni", "3f", 0.3751, 0, 0], ["Cu", "1a", 0, 0, 0], ["Cu", "3g", 0.7061, 0, 0.5], ["Ge", "2d", "1/3", "2/3", 0.5]], "relaxed_in": "r²SCAN", "starting_structure": "a calculated one from the Alexandria database"}, "values": {"filled_shells": {"Ni 3d": {"electrons_per_atom": 8.9, "centre_eV": -1.94, "lower_mark_eV": -4.0, "upper_mark_eV": -0.9}, "Cu 3d": {"electrons_per_atom": 9.8, "centre_eV": -3.31, "lower_mark_eV": -4.7, "upper_mark_eV": -1.7}, "Ge 4s": {"electrons_per_atom": 1.4, "centre_eV": -9.93, "lower_mark_eV": -12.6, "upper_mark_eV": -3.7}, "Ge 4p": {"electrons_per_atom": 3.2, "centre_eV": -4.96, "lower_mark_eV": -8.7, "upper_mark_eV": -1.4}}, "states_at_the_fermi_level_per_eV_per_atom": 0.36, "mean_states_per_eV_per_atom_in_ranges_from_the_fermi_level": {"−1.5 to 0 eV": 1.06, "−0.3 to 0 eV": 0.3, "0 to 0.3 eV": 0.45, "0 to 1.5 eV": 0.32}, "shares_at_the_fermi_level_percent": {"Ni 3d": 48, "Ge 4p": 14, "Cu 3d": 10, "Ge 4s": 4, "the rest": 24}, "states_at_the_fermi_level_per_eV_per_atom_of_its_element": {"Ni 3d": 0.51, "Cu 3d": 0.08, "Ge 4s": 0.068, "Ge 4p": 0.22}}, "ground_state": {"method": "r²SCAN", "program": "our DFT code", "energy_above_hull_meV_per_atom": 102, "magnetic_order": "none"}, "notes_on_the_results": {"notes": ["Within 1.5 eV of the Fermi level the density of states, per eV and atom and averaged over about 0.1 eV, is highest (3.10) at −1.45 eV. It stays above half of that from −1.98 to −1.23 eV, which reaches beyond those 1.5 eV. Within 1.5 eV of the Fermi level it is lowest (0.26) at +0.55 eV."]}, "run_times": {"this_property": ["Our DFT code, r²SCAN single point with density of states (9 atoms, 468 k-points, 3,025-point k-mesh for the density of states): 4.2 min on 4 vCPUs (Intel Xeon)."]}}